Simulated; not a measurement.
{"formula": "CaBi2O4", "space_group": "C2/m", "property": "point defect", "of": {"defect": "Gd on Ca's site"}, "method": {"name": "r²SCAN supercell at one k-point, searched from several starting structures in PBEsol, relaxed in VASP, given its energies by single points in our DFT code, corrected for its size, and set against HSE06's band edges, with the 4f electrons of Gd held in the core, as many as Gd³⁺ has, but only in VASP", "program": "VASP 6.6.1 for the supercells' structures, with our DFT code for their energies, our DFT code for the band edges and the permittivity, and pydefect 0.10.1 for the correction", "known_error": "This sort of defect wasn't checked systematically, but donors' levels deeper than 0.1 eV were 0.4 eV from measured ones on average, and anion vacancies' 0.6 eV; any level at which the 4f shell of Gd gains or loses an electron is missing, and so is any charge that needs one; formation energies were 0.5 eV off for Schottky and Frenkel pairs, nearly all in halides, and a like calculation of neutral oxygen vacancies was 0.8 eV off. All those tests but the oxygen vacancies' had VASP's energies for the supercells, and not our DFT code's. The cells weren't relaxed again in our DFT code, which would usually change the energies only slightly."}, "notes": ["Charges from +1 to −1 were calculated, in a supercell of 56 atoms whose images lie 9.7 Å apart. There, at one mean-value k-point, away from Γ, VASP relaxed ten defect structures with PBEsol, and then, with r²SCAN, the best at each charge that the defect held. A relaxation stops, often at its first step in the second functional, once it is predicted to gain under 4 meV more in the first or 8 meV in the second, and that gain is counted. One that runs out of steps may have up to 50 meV left. The size correction (after Kumagai and Oba) uses a static permittivity of 7 to 43 by axis.", "Only the nearest neighbours are listed, so longer bonds may be left out. In such a compound of Bi, HSE06's gap may be too wide as well as too narrow, and the levels' depths err with it. The edges' error also passes into the formation energies of charged states, and of those with a shallow or localised carrier."], "values": {"host_band_gap_eV": 2.91, "stable_charges": [1, 0], "further_charges_may_be_stable": true, "transition_levels": [{"charges": "+1/0", "above_valence_band_eV": 2.9, "below_conduction_band_eV": 0.02, "kind": "shallow donor"}], "formation_energy_with_fermi_level_at_valence_band_top_eV": {"+1": -1.57, "0": 1.32}, "formation_energy_with_fermi_level_in_mid_gap_eV": -0.12, "growth_for_these_energies": {"favours_the_defect": "most", "chemical_potentials_from_elements_at_0_K_eV": {"Gd": -6.36, "Ca": -4.48}, "in_equilibrium_with": ["the phases into which the crystal would decompose, in its place", "elemental Bi", "solid Bi₂O₃ from the Materials Project", "solid Ca₄Bi₆O₁₃ from the Materials Project", "solid Gd₃Bi₅O₁₂ (structure by analogy)"]}}, "structure": {"cell": {"a": 11.241, "b": 3.519, "c": 6.653, "beta": 112.82}, "sites": [["Ca", "2a", 0, 0, 0], ["Bi", "4i", 0.2131, 0, 0.7294], ["O", "4i", 0.1831, 0, 0.3236], ["O", "4i", 0.368, 0, 0.0434]], "relaxed_in": "r²SCAN", "starting_structure": "a calculated one from the Alexandria database"}, "ground_state": {"method": "r²SCAN", "program": "our DFT code", "energy_above_hull_meV_per_atom": 27, "magnetic_order": "none"}, "notes_on_the_results": {"notes": ["Aligned by the mean electrostatic potential, HSE06's valence-band top lies 0.47 eV below r²SCAN's, and its conduction-band bottom 0.25 eV above r²SCAN's, whose gap is 2.19 eV with the supercell's settings. These values leave out spin–orbit coupling, which narrows the ground state's gap by 0.07 eV. Unless it is said below, a deep level stays put while those edges move, so its depth changes by that edge's shift.", "The formation energies and levels are from single points in our DFT code with r²SCAN, at the same k-point, on the structures that VASP relaxed: the perfect cell's and the defect's at a charge of +1. The elements' energies are our DFT code's too, as the chemical potentials are. The structures, the spins, the orbitals that decide which states count and the band masses are VASP's. So are r²SCAN's own gap and band edges above. In our DFT code, Gd's seven 4f electrons are in the valence, with their spins parallel to any others.", "The level (+1/0) is shallow: no deeper state of its electron was found by a search that began in PBEsol, and a hydrogen-like model with a calculated band mass of 0.5 free-electron masses binds it by roughly 0.016 eV.", "At a charge of +1, it has 6 O at 2.30 to 2.33 Å, where Ca had 6 O at 2.33 to 2.39 Å.", "These energies put the crystal 14 meV per atom above its competing phases of other formulas, which is within the functional's error, so it is taken as level with them, which narrows the chemical potentials' range or fixes them.", "In VASP the 4f electrons of Gd are held in the core, so any band edge, level or trapping that they would bring is left out. At a charge of −1 the extra electrons spread widely from each of the search's usual starting structures that settled in PBEsol, whose conduction band lies too low. So four distorted starting structures were relaxed again at a k-point where that band lies 0.56 eV higher. None gave a settled structure with those electrons localised in the gap. A DX centre isn't ruled out.", "O₂ is taken as no richer than at 1000 K and 1 bar, and all else is at 0 K. With the Fermi level less than 1.57 eV above the valence-band top its energy is below zero, so it would form until it had pushed the Fermi level back.", "The remaining notes are on the crystal's structure and ground state.", "The crystal lies 27 meV per atom above another structure of this formula, one from the Materials Project in space group C2/c.", "Without spin–orbit coupling, a wide gap in r²SCAN of an oxide of Bi is typically within about 10% of the measured edge of absorption."]}, "run_times": {"this_property": ["Our DFT code, r²SCAN single point (7 atoms, 80 k-points): 6 s on 4 vCPUs (AMD EPYC).", "Our DFT code, HSE06 single point with band energies (7 atoms, 80 k-points, bands at 2 k-points): 36 s on 16 vCPUs (AMD EPYC).", "Our DFT code, r²SCAN single point with band energies (7 atoms, 225 k-points, bands at 4 k-points): 9 s on 4 vCPUs (AMD EPYC).", "Our DFT code, r²SCAN DFPT Γ-point phonons, permittivity and Born charges with their ground state (7 atoms, 120 k-points, further k-points of its own for the field's response): 20 s on 16 vCPUs (AMD EPYC).", "pydefect, finite-size charge corrections, 9 runs: 2 to 3 s each on 4 vCPUs (AMD EPYC), summing to 20 s.", "Our DFT code, r²SCAN single point, 2 runs (56 atoms, 1 k-point): 23 s and 66 s (spin-polarised, charged cell) on 4 vCPUs (Intel Xeon).", "Its runs, timed or not, include those on the perfect crystal, and any on an element, but not those behind its hull of competing phases."]}}